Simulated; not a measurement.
{"formula": "LaMn4Al8", "space_group": "I4/mmm", "property": "Bader charges", "method": {"name": "r²SCAN, with Bader's analysis of the density", "program": "our DFT code", "known_error": "In our tests on over 100 crystals, our DFT code's and VASP's mean charges of an element differed by 0.01 e in the median, and by about 0.3 e at most, in perchlorates, where our DFT code's match a calculation with all the electrons."}, "notes": ["Sites are numbered by element in the order of the structure's list, and are given only where an element's atoms differ by 0.05 e or more.", "A Bader charge is not an oxidation state: in a salt it's usually smaller, and in an alloy it also counts how the atoms share the space.", "Our own script averages the atoms' charges, and gives any maximum of the density on a bond between two like atoms of a non-metal or metalloid to those atoms.", "Electrons between the atoms, as in an electride, count as an atom's unless the density has a maximum there.", "The remaining notes are on the crystal's structure and ground state.", "A non-collinear magnetic order, of which none was calculated, may be lower.", "r²SCAN can give a metal moments that are too large, or that the real one lacks, and can choose the wrong order."], "caution": "The crystal's structure or ground state is in some doubt; see the notes after the results.", "values": {"mean_charges_e": {"La": 1.26, "Mn": -0.84, "Al": 0.26}, "charges_of_unlike_sites_e": {"Al1": 0.24, "Al2": 0.29}, "mean_basin_volumes_Å3": {"La": 21.2, "Mn": 17.6, "Al": 14.9}}, "structure": {"cell": {"a": 9.046, "c": 5.141}, "sites": [["La", "2a", 0, 0, 0], ["Mn", "8f", 0.25, 0.25, 0.25], ["Al", "8i", 0.3462, 0, 0], ["Al", "8j", 0.2736, 0.5, 0]], "relaxed_in": "r²SCAN", "starting_structure": "a calculated one from the Materials Project"}, "ground_state": {"method": "r²SCAN", "program": "our DFT code", "energy_above_hull_meV_per_atom": 17, "magnetic_order": "antiferromagnetic"}, "notes_on_the_results": {"notes": ["The remaining notes are on the crystal's structure and ground state.", "Against the structure on which the magnetic orders were first compared, the lowest one's relaxation strains the crystal by up to 1.7%."]}, "run_times": {"this_property": ["Our DFT code, r²SCAN single point with Bader charges (26 atoms, 324 k-points, spin-polarised): 56 s on 16 vCPUs (AMD EPYC)."]}}